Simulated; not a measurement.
{"formula": "NaNb3Te4O16", "space_group": "P2_1/m", "property": "orbital make-up of the electronic states", "method": {"name": "r²SCAN, with Löwdin's projections of the states", "program": "our DFT code", "known_error": "In our tests on 61 crystals, our DFT code and VASP agreed within 0.05 eV on a centre and 1 point on a share nine times in ten, but another choice of orbitals often changes a share by 10 to 60% of itself, and typically moves a centre by 0.1 eV, or by 0.3 for an early metal's d and 0.7 for a metal's p."}, "notes": ["Our DFT code projects the states on free atoms' orbitals, made orthogonal by Löwdin's method, and our own script averages over energy, so counts and shares are approximate.", "A shell's centre is the mean energy of the middle 80% of its filled states, over all its element's atoms, and its marks are the means around their 10% and 90% points. Its count includes its share of the bonds, so a formally empty shell has one too.", "What a shell has below the lowest energy that is counted, as in the 2s bands of N, O and F, is left out, so its count can be short.", "Energies are from the valence-band top, and states are counted down to −12 eV, or −17 for Te 5s. A shell may have gaps between its marks, so its centre is a mean and needn't be a level. Weight in a distant band can pull a mark far out, and the centre too.", "The shares of the highest filled and the lowest empty state are means over any states that are degenerate with them. Those within 0.3 eV can differ, since a flatter band nearby can outweigh that state.", "The rest of the states lies in shells that aren't named, such as most elements' outer s, or in no orbital, as between the atoms. Most metals' empty p shells aren't projected on, so their neighbours' counts and shares take in part of that weight.", "These states are calculated without spin–orbit coupling, which would split Te 5p.", "The remaining notes are on the crystal's structure and ground state.", "The gap in r²SCAN is typically 20 to 30% too narrow, by our tests."], "structure": {"cell": {"a": 6.635, "b": 7.46, "c": 14.161, "beta": 102.9}, "sites": [["Na", "2a", 0, 0, 0], ["Nb", "2d", 0.5, 0, 0.5], ["Nb", "4f", 0.424, 0.0003, 0.2253], ["Te", "2e", 0.014, 0.25, 0.5025], ["Te", "2e", 0.0706, 0.25, 0.7883], ["Te", "2e", 0.5578, 0.25, 0.0011], ["Te", "2e", 0.9078, 0.25, 0.2253], ["O", "2e", 0.1932, 0.25, 0.9183], ["O", "2e", 0.357, 0.25, 0.1883], ["O", "2e", 0.4901, 0.25, 0.7607], ["O", "2e", 0.5787, 0.25, 0.5201], ["O", "2e", 0.8534, 0.25, 0.0793], ["O", "2e", 0.8761, 0.25, 0.3758], ["O", "4f", 0.1221, 0.5616, 0.2028], ["O", "4f", 0.2025, 0.0601, 0.4928], ["O", "4f", 0.2804, 0.5549, 0.7824], ["O", "4f", 0.3752, 0.5589, 0.0731], ["O", "4f", 0.4533, 0.0338, 0.3574]], "relaxed_in": "r²SCAN", "starting_structure": "a measured one from the Crystallography Open Database"}, "values": {"filled_shells": {"Nb 4d": {"electrons_per_atom": 2.5, "centre_eV": -4.09, "lower_mark_eV": -6.0, "upper_mark_eV": -2.1}, "Te 5s": {"electrons_per_atom": 1.4, "centre_eV": -8.1, "lower_mark_eV": -10.9, "upper_mark_eV": -0.9}, "Te 5p": {"electrons_per_atom": 1.8, "centre_eV": -4.51, "lower_mark_eV": -6.4, "upper_mark_eV": -1.3}, "O 2p": {"electrons_per_atom": 4.9, "centre_eV": -2.82, "lower_mark_eV": -5.8, "upper_mark_eV": -1.0}}, "shares_within_0.3_eV_of_the_valence_band_top_percent": {"O 2p": 70, "Te 5s": 14, "Te 5p": 11, "Nb 4d": 2, "the rest": 3}, "shares_within_0.3_eV_of_the_conduction_band_bottom_percent": {"Nb 4d": 89, "O 2p": 8, "Te 5p": 1, "the rest": 2}, "shares_of_the_highest_filled_state_percent": {"O 2p": 71, "Te 5s": 15, "Te 5p": 10, "Nb 4d": 1, "the rest": 3}, "shares_of_the_lowest_empty_state_percent": {"Nb 4d": 92, "O 2p": 6, "Te 5p": 1, "the rest": 1}}, "ground_state": {"method": "r²SCAN", "program": "our DFT code", "energy_above_hull_meV_per_atom": 0, "magnetic_order": "none"}, "run_times": {"this_property": ["Our DFT code, r²SCAN single point with density of states (48 atoms, 48 k-points, 288-point k-mesh for the density of states): 3.0 min on 16 vCPUs (AMD EPYC)."]}}